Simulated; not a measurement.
{"formula": "Sb2Te3", "space_group": "R-3m", "property": "a dopant's or impurity's charge states, levels and formation energy", "of": {"defect": "C on Te's site", "site": ["Te", "6c", 0, 0, 0.2145]}, "series": ["Guests on Te's site in Sb2Te3 (R-3m)", "C on Te's site in different crystals"], "results": {"r²SCAN+rVV10": {"method": {"name": "r²SCAN+rVV10 supercell at one k-point, searched from several starting structures in PBEsol, corrected for its size, and set against HSE06's band edges, with the energies of the states that are stable or nearly so from a larger supercell of 95 atoms at four k-points", "program": "VASP 6.6.1 for the supercells and the alignment of the band edges, and our DFT code for the host's permittivities, gap in HSE06 and competing phases, with our own scripts for the search, the relaxations and the size correction", "known_error": "As it's run here, against 16 measured levels of s and p elements on a site (12 in Si or Ge), this method was 0.09 eV off on average, or 7% of the gap (34% at worst), where guessing mid-gap is 31% off. That passed our mark. It gave no value for 2 more. For impurities of all sorts it missed our pass mark in Ge, since it lacked over a fifth of the levels and it often mistook the change from one guest to another: 29 levels were 24% of the gap off on average, and mostly too high. The tests of the method as it's run here weren't blind: the calculation, and our rules for which values count, were refined after results on those cases had been seen, though nothing was fitted to them. Formation energies were checked only for 8 interstitial 3d metals in Si, and were 0.43 eV (16%) from measured ones on average, and mostly too low.", "formation_energies": "They are VASP's, all raised by 0.02 eV, which is our DFT code's difference from it on single points at a charge of −2, each with its own elements. That is because VASP's PAW files here are lighter."}, "values": {"host_band_gap_in_HSE06_eV": 0.43, "stable_charges": [0, -1, -2], "further_charges_may_be_stable": true, "transition_levels": [{"charges": "0/-1", "rests_on": "a hydrogen-like model with r²SCAN's band mass", "above_valence_band_eV": 0.0, "below_conduction_band_eV": 0.43, "kind": "shallow acceptor"}, {"charges": "-1/-2", "rests_on": "a hydrogen-like model with r²SCAN's band mass", "above_valence_band_eV": 0.0, "below_conduction_band_eV": 0.43, "kind": "shallow acceptor"}], "formation_energy_with_fermi_level_at_valence_band_top_eV": {"0": 3.85, "-1": 3.85, "-2": 3.85}, "formation_energy_with_fermi_level_in_mid_gap_eV": 3.42, "growth_for_these_energies": {"favours_the_defect": "most", "chemical_potentials_from_elements_at_0_K_eV": {"C": 0.0, "Te": -0.22}, "in_equilibrium_with": ["elemental C", "elemental Sb"]}}, "bader_charges": {"method": "Bader's partition of r²SCAN+rVV10's density in our DFT code, on VASP's structures and spins, in units of e. They are usually much smaller than formal charges.", "by_the_cell's_charge": {"−2": {"guest": -1.38, "atom_that_it_replaces": -0.35, "nearest_neighbours": [{"element": "Sb", "count": 3, "mean_charge": 0.79, "in_the_perfect_crystal": 0.59}]}}}, "second_code": {"method": "Our DFT code repeated the stable states in r²SCAN+rVV10 as single points on VASP's structures and spins, with its own PAW files and its own energies of the elements. It then searched each for a lower electronic state, with the spin free and the atoms held. The structures, the band edges, any change in a larger supercell and any hydrogen-like estimate are taken from the first calculation, so those aren't checked.", "formation_energy_from_the_elements_in_mid_gap": {"VASP_eV": 3.62, "dft_eV": 3.64, "difference_as_percent": 0.6}, "search_by_charge": {"−2": "It found no state more than 0.05 eV lower."}}}, "HSE06": {"method": {"name": "HSE06 supercell at one k-point, with the atoms relaxed from where r²SCAN+rVV10 left them after a search in PBEsol, and corrected for its size, with r²SCAN+rVV10's changes of energy in a larger supercell of 95 atoms at four k-points", "program": "Our DFT code, after the semilocal runs in VASP 6.6.1, with our own scripts for the search, the relaxations and the size correction", "known_error": "As it's run here, against 18 measured levels of s and p elements on a site (13 in Si or Ge), this method was 0.08 eV off on average, or 9% of the gap (36% at worst), and mostly too high, where guessing mid-gap is 32% off. That passed our mark. For impurities of all sorts it missed our pass mark in Ge, since it lacked over a fifth of the levels and it often mistook the change from one guest to another: 30 levels were 24% of the gap off on average, and mostly too high. The tests of the method as it's run here weren't blind: the calculation, and our rules for which values count, were refined after results on those cases had been seen, though nothing was fitted to them."}, "values": {"host_band_gap_eV": 0.47, "stable_charges": [0, -1, -2], "further_charges_may_be_stable": true, "transition_levels": [{"charges": "0/-1", "rests_on": "a hydrogen-like model with r²SCAN's band mass", "above_valence_band_eV": 0.0, "below_conduction_band_eV": 0.47, "kind": "shallow acceptor"}, {"charges": "-1/-2", "rests_on": "a hydrogen-like model with r²SCAN's band mass", "above_valence_band_eV": 0.0, "below_conduction_band_eV": 0.47, "kind": "shallow acceptor"}]}}, "DD-RSH-CAM": {"method": {"name": "DD-RSH-CAM supercell at one k-point, with the atoms relaxed from where r²SCAN+rVV10 left them after a search in PBEsol, and corrected for its size, with r²SCAN+rVV10's changes of energy in a larger supercell of 95 atoms at four k-points", "program": "Our DFT code, after the semilocal runs in VASP 6.6.1, with our own scripts for the search, the relaxations and the size correction", "known_error": "As it's run here, against 16 measured levels of s and p elements on a site (13 in Si or Ge), this method was 0.10 eV off on average, or 10% of the gap (42% at worst), and mostly too high, where guessing mid-gap is 31% off. That passed our mark. It gave no value for 2 more. For impurities of all sorts it missed our pass mark in Ge, since it lacked over a fifth of the levels and it often mistook the change from one guest to another: 30 levels were 23% of the gap off on average, and mostly too high. The tests of the method as it's run here weren't blind: the calculation, and our rules for which values count, were refined after results on those cases had been seen, though nothing was fitted to them."}, "values": {"host_band_gap_eV": 0.28, "stable_charges": [0, -1, -2], "further_charges_may_be_stable": true, "transition_levels": [{"charges": "0/-1", "rests_on": "a hydrogen-like model with r²SCAN's band mass", "above_valence_band_eV": 0.0, "below_conduction_band_eV": 0.28, "kind": "shallow acceptor"}, {"charges": "-1/-2", "rests_on": "a hydrogen-like model with r²SCAN's band mass", "above_valence_band_eV": 0.0, "below_conduction_band_eV": 0.28, "kind": "shallow acceptor"}]}}}, "agreement": "The functionals r²SCAN+rVV10, HSE06 and DD-RSH-CAM agree that this defect can turn negative (an acceptor level), and that it is stable at a charge of 0, −1 and −2. A level counts here however deep it is, and needn't dope the crystal. Further charges may be stable in each. Of the levels that can be compared, (0/−1) differs most: r²SCAN+rVV10, HSE06 and DD-RSH-CAM make it shallow by the same hydrogen-like model, and differ by under 1% of the gap. These results aren't independent: the hybrids start from r²SCAN+rVV10's structures and spins, or from each other's, and try no other charge, and r²SCAN+rVV10 takes HSE06's band edges.", "formation_energy_from_the_elements_in_mid_gap": {"about": "The guest comes from its element at 0 K, and any atom that it replaces returns to its own, so no compound limits their chemical potentials. The Fermi level is in the middle of HSE06's gap, and each method has its own lowest charge there. The elements have r²SCAN's structures and magnetic orders in each method, but for weak moments and moves worth under 0.05 eV, and any change that r²SCAN found in a larger supercell is added in each. Unless it's noted otherwise, the r²SCAN and rev-vdW-DF2 values are VASP's, shifted by our DFT code's difference from it on single points in r²SCAN. The HSE06 value comes from the same code and supercells as its levels, with no dispersion forces. The rev-vdW-DF2 value comes from single points in VASP on r²SCAN's structures and spins, at each charge within 0.5 eV of the lowest in r²SCAN. HSE06's and rev-vdW-DF2's formation energies haven't been checked against measurements.", "r²SCAN+rVV10": {"program": "VASP, shifted towards our DFT code", "charge": -2, "energy_eV": 3.64}, "HSE06": {"program": "our DFT code", "charge": -2, "energy_eV": 3.71, "by_charge_with_fermi_level_at_valence_band_top_eV": {"−2": 4.18}}, "rev-vdW-DF2": {"program": "VASP, shifted towards our DFT code", "charge": -2, "energy_eV": 3.47}, "agreement": {"on_the_sign": "they agree", "spread_eV": 0.24, "spread_as_percent_of_the_mean_size": 7}}, "explaining_quantities": {"about": "These are for the first supercell, and the charges that came out stable, except those whose energy is only an estimate. Each functional relaxes from the last one's structure, and stops once it's predicted to gain under 8 meV more (16 in r²SCAN, after its first step), so distances may be a few hundredths of an Å off its own minimum, or still the last one's. One k-point can split bonds that should be equal, by as much as 6% for a soft centre in a narrow gap, and so a splitting of that size doesn't show a real distortion. A guest's move off its site may be false too. Orbitals are Kohn–Sham ones at the supercell's one k-point, which misses the band edges, and count from that functional's own valence-band top with no correction for the cell's charge, so they aren't transition levels. The nearest atoms needn't all be bonded.", "host_band_edges_on_r²SCAN+rVV10's_structure_with_the_mean_potentials_aligned": {"r²SCAN+rVV10": {"valence_band_top_eV": 0.0, "conduction_band_bottom_eV": 0.26}, "HSE06": {"valence_band_top_eV": -0.16, "conduction_band_bottom_eV": 0.27}}, "host_static_permittivity_in_r²SCAN_principal_values": [32.1, 232.4, 232.4], "r²SCAN+rVV10": {"moments_and_shares": "within VASP's atomic spheres", "nearest_atoms_of_the_replaced_atom_Å": {"Sb": [2.98, 3.01, 3.02]}, "by_charge": {"-2": {"nearest_atoms_Å": {"Sb": [2.13, 2.14, 2.15]}, "guest_off_its_site_Å": 0.84, "largest_move_of_a_host_atom_Å": 0.54, "the_cell's_moment_μB": 0, "highest_filled_orbital": {"eV": -0.29, "percent_on_the_guest": 1}, "lowest_empty_orbital": {"eV": 0.4, "percent_on_the_guest": 3}}}}, "HSE06": {"moments_and_shares": "Hirshfeld's and Voronoi's, in our DFT code", "nearest_atoms_of_the_replaced_atom_Å": {"Sb": [2.97, 3.0, 3.0]}, "by_charge": {"-2": {"nearest_atoms_Å": {"Sb": [2.12, 2.13, 2.13]}, "guest_off_its_site_Å": 0.83, "largest_move_of_a_host_atom_Å": 0.55, "the_cell's_moment_μB": 0, "highest_filled_orbital": {"eV": -0.29, "percent_on_the_guest": 1}, "lowest_empty_orbital": {"eV": 0.66, "percent_on_the_guest": 2}}}}, "DD-RSH-CAM": {"moments_and_shares": "Hirshfeld's and Voronoi's, in our DFT code", "nearest_atoms_of_the_replaced_atom_Å": {"Sb": [2.98, 3.0, 3.01]}, "by_charge": {"-2": {"nearest_atoms_Å": {"Sb": [2.13, 2.14, 2.14]}, "guest_off_its_site_Å": 0.83, "largest_move_of_a_host_atom_Å": 0.55, "the_cell's_moment_μB": 0, "highest_filled_orbital": {"eV": -0.29, "percent_on_the_guest": 1}, "lowest_empty_orbital": {"eV": 0.48, "percent_on_the_guest": 3}}}}}, "structure": {"host": {"relaxed_in": "r²SCAN+rVV10", "relaxed_by": "our DFT code", "cell": {"a": 4.286, "c": 30.922}, "sites": [["Sb", "6c", 0, 0, 0.3973], ["Te", "3a", 0, 0, 0], ["Te", "6c", 0, 0, 0.2145]], "starting_structure": "a measured one from the Crystallography Open Database"}, "defect_in_r²SCAN+rVV10": {"supercell_vectors_Å": [[10.716, -3.712, 0.0], [-4.286, 2.475, -10.307], [0.0, 14.849, 0.0]], "the_16_nearest_atoms_from_the_guest_by_charge_Å": {"-2": [["Sb", 1.74, -0.99, 0.73], ["Sb", -1.74, -1.03, 0.7], ["Sb", -0.01, 2.03, 0.7], ["Te", -2.16, 1.22, 2.92], ["Te", 2.2, 1.2, 2.94], ["Te", 0.01, -2.59, 2.9], ["Te", -2.11, 3.54, -0.86], ["Te", 2.19, 3.53, -0.86], ["Te", -4.22, -0.03, -0.86], ["Te", 4.25, -0.06, -0.85], ["Te", -2.03, -3.75, -0.88], ["Te", 2.14, -3.76, -0.83], ["Te", 2.1, 1.14, -3.71], ["Te", -2.1, 1.14, -3.73], ["Te", 0.01, -2.54, -3.81], ["Sb", -0.01, -0.06, 4.88]]}}}, "notes": {"on all the methods": ["Charges from 0 to −2 were calculated, in a supercell of 50 atoms whose images lie 11.3 Å apart. There, at one mean-value k-point, away from Γ, VASP relaxed 32 defect structures with PBEsol, and then, with r²SCAN+rVV10, the best at each charge that the defect held. A relaxation stops, often at its first step in the second functional, once it is predicted to gain under 4 meV more in the first or 8 meV in the second (16 after its first step), and that gain is counted. One that runs out of steps may have up to 50 meV left. The size correction (after Kumagai and Oba) uses a static permittivity of 32 to over 200 by axis. Across a direct gap of only 0.29 eV that permittivity may be too large, and so the correction too small. It may also be unconverged. Of the structures in PBEsol, 4 began from random distortions on the reported site, at a charge of −2. Where PBEsol left other forms near the best there, the lowest few were relaxed in r²SCAN+rVV10 too. Last, one in PBEsol began from the best structure of a nearby charge. That stage found no clearly lower state that is counted. Each of two sites of Te had its own search through the charges. The numbers here are for the site Te2, on which the defect costs least in r²SCAN+rVV10, to within 0.05 eV, at a charge of −2.", "No run was made at a positive charge, since the search stops where PBEsol shows no level of the defect's own for more holes, so such a state isn't ruled out.", "The levels on the other site are only for information, and are from r²SCAN+rVV10's energies in the first supercell, counted from HSE06's valence-band top. On Te1 it costs 0.25 eV more in mid-gap, and has (0/−1) shallow, under 0.01 eV from the valence-band top by a hydrogen-like model; (−1/−2) shallow, under 0.01 eV from the valence-band top by a hydrogen-like model.", "Only the nearest neighbours are listed, so longer bonds may be left out.", "An element's sites are numbered in the order in which the structure lists them.", "Every value leaves out spin–orbit coupling, which in r²SCAN+rVV10 narrows the host's gap by 0.16 eV (59%).", "The host was relaxed with its symmetry kept. On a coarser k-mesh that both codes took, VASP's gap with the supercell's PAW files differs from our DFT code's in HSE06 by −0.080 eV (−18.4%), and in DD-RSH-CAM by −0.078 eV (−27.9%). The conduction-band bottom is set by our DFT code's gap, so depths below it from VASP's cells would change by as much against VASP's own.", "DD-RSH-CAM's share of exact exchange comes from the electronic permittivity in r²SCAN, and wasn't made self-consistent. Fitted to the screening in the random-phase approximation on r²SCAN's bands, its inverse range is 1.18 Å⁻¹.", "Spin–orbit coupling closes the host's gap in r²SCAN, or nearly does, and may invert its bands, so that gap's change may understate how far the edges move.", "The search can still miss a lower structure. In 91 settled defects of a random sample, twelve further random starting structures at each charge that they held lowered the least energy at some Fermi level by over 0.1 eV in 11, in r²SCAN's first supercell. The median of those falls was 0.4 eV (17% of the gap), and the largest 1.9 eV. Counting unstable charges too, 27 of 424 states fell by over 0.1 eV. This record's values include no such further random structures.", "To scale any error here, 0.1 eV is 23% of this crystal's gap in HSE06. The tests and other runs of ours that the methods' notes cite mostly used earlier builds of the programs."], "on r²SCAN+rVV10": ["Aligned by the mean electrostatic potential, HSE06's valence-band top lies 0.16 eV below r²SCAN+rVV10's, and its conduction-band bottom 0.02 eV above r²SCAN+rVV10's, whose gap is 0.26 eV with the supercell's settings. Unless it is said below, a deep level stays put while those edges move, so its depth changes by that edge's shift.", "With r²SCAN+rVV10, VASP also relaxed the states that are stable or nearly so in a larger supercell, of 95 atoms whose images lie 14.9 Å apart, and corrected them likewise. That changed their energies by +0.10 eV at −2. In that cell they and the perfect crystal were last relaxed with four k-points in place of one, which by itself changed their energies by up to 0.03 eV. The results include those changes, while the structures are the first cell's. Any other charge takes the change of the nearest one that was repeated. Counting from the valence-band top, the first cell alone gave (0/−1) shallow, under 0.01 eV from the valence-band top by a hydrogen-like model; (−1/−2) shallow, under 0.01 eV from the valence-band top by a hydrogen-like model. A still larger cell might move the formation energy by up to as much again, either way.", "The level (0/−1) is shallow: no deeper state of its hole was found by a search that began in PBEsol, and a hydrogen-like model with a calculated band mass of 0.13 free-electron masses binds it by under 0.01 eV. The level (−1/−2) is shallow: no deeper state of its hole was found by a search that began in PBEsol, and a hydrogen-like model with a calculated band mass of 0.13 free-electron masses binds it by under 0.01 eV.", "At a charge of −2, it has 3 Sb at 2.14 Å, where Te had 3 Sb at 3.00 Å, and lies 0.8 Å off the site.", "The chemical potentials rest on energies at 0 K in r²SCAN+rVV10, by our DFT code, of the elements, the host and any competing phases, each relaxed within its symmetry and searched for lower magnetic states in small cells. Those phases were picked from lists of known and predicted crystals by earlier calculations and learned potentials' estimates, so one may have been missed. Unmeasured cells that seem to be only the host with a little of the guest weren't counted."], "on HSE06": ["Our DFT code then relaxed the perfect cell and four of the defect's structures in HSE06, on the same lattice but without dispersion forces. The perfect cell's atoms moved by up to 0.03 Å, which gained 0.04 eV, and the defect's structures were given the same moves beforehand. The valence-band top and the gap of 0.47 eV are HSE06's by our DFT code for the crystal's own cell, whose atoms were relaxed likewise, but on a k-mesh and with its symmetry kept. That widened the gap by 0.04 eV.", "At each structure's end our DFT code searched for a lower electronic state, with the net spin free. The atoms were held in that search, so it can miss a state that is lower only once they have moved. For the states that count it found none more than 0.03 eV lower.", "With r²SCAN+rVV10, VASP also relaxed the states that are stable or nearly so in a larger supercell, of 95 atoms whose images lie 14.9 Å apart, and corrected them likewise. That changed their energies by +0.10 eV at −2. In that cell they and the perfect crystal were last relaxed with four k-points in place of one, which by itself changed their energies by up to 0.03 eV. HSE06 wasn't run in that cell, and its energies at those charges are given the same changes. Any other charge takes the change of the nearest one that was repeated.", "As the Fermi level rises through the gap, the defect's charge goes from 0 to −1, then −2. (0/−1) is shallow: no deeper state of its hole was found, and a hydrogen-like model with a calculated band mass of 0.13 free-electron masses binds it by under 0.01 eV. (−1/−2) is shallow: no deeper state of its hole was found, and a hydrogen-like model with a calculated band mass of 0.13 free-electron masses binds it by under 0.01 eV. No positive state was found to be stable in the gap.", "Counting from the valence-band top, the study from r²SCAN+rVV10's energies, in HSE06's gap of 0.43 eV on r²SCAN's structure, has (0/−1) shallow, under 0.01 eV from the valence-band top by a hydrogen-like model; (−1/−2) shallow, under 0.01 eV from the valence-band top by a hydrogen-like model.", "At a charge of −2, it has 3 Sb at 2.13 Å, where Te had 3 Sb at 2.99 Å, and lies 0.8 Å off the site.", "At a charge of 0 it can rearrange, but the best such structure that was found misses being stable by 0.78 eV where it comes nearest: it has 3 Sb at 2.20 to 2.27 Å and 1 Te at 2.27 Å, where Te had 3 Sb at 2.99 Å, and lies 1.8 Å off the site, and one Sb atom has moved 1.1 Å off its site.", "The defect's own relaxation in HSE06 gained 0.07 eV at 0, 0.08 eV at −1 and 0.02 eV at −2.", "These further numbers aren't settled. Another state at a charge of −1 isn't counted, since some of the charge is in a band. If it is counted, then by HSE06's own states, at 0, −1 and −2, (−1/−2) lies 0.19 eV inside the valence band. The energy of so spread a hole depends on the cell. At its one k-point, the perfect crystal's highest filled level lies 0.29 eV below the valence-band top, and the hole gains up to 0.08 eV by exchange with itself.", "A shallow level's depth isn't the hybrid's own, since the model takes the mass and permittivity that the study in r²SCAN used."], "on DD-RSH-CAM": ["Our DFT code then relaxed the perfect cell and four of the defect's structures in DD-RSH-CAM, on the same lattice but without dispersion forces. The perfect cell's atoms moved by up to 0.01 Å, which gained 0.00 eV, and the defect's structures were given the same moves beforehand. The valence-band top and the gap of 0.28 eV are DD-RSH-CAM's by our DFT code for the crystal's own cell, whose atoms were relaxed likewise, but on a k-mesh and with its symmetry kept. That hardly changed the gap. DD-RSH-CAM's share of exact exchange falls from 100% at short range to 3% at long range, which is the inverse of the crystal's electronic permittivity, and is half way between at 0.4 Å.", "At each structure's end our DFT code searched for a lower electronic state, with the net spin free. The atoms were held in that search, so it can miss a state that is lower only once they have moved. For the states that count it found none more than 0.03 eV lower.", "With r²SCAN+rVV10, VASP also relaxed the states that are stable or nearly so in a larger supercell, of 95 atoms whose images lie 14.9 Å apart, and corrected them likewise. That changed their energies by +0.10 eV at −2. In that cell they and the perfect crystal were last relaxed with four k-points in place of one, which by itself changed their energies by up to 0.03 eV. DD-RSH-CAM wasn't run in that cell, and its energies at those charges are given the same changes. Any other charge takes the change of the nearest one that was repeated.", "As the Fermi level rises through the gap, the defect's charge goes from 0 to −1, then −2. (0/−1) is shallow: no deeper state of its hole was found, and a hydrogen-like model with a calculated band mass of 0.13 free-electron masses binds it by under 0.01 eV. (−1/−2) is shallow: no deeper state of its hole was found, and a hydrogen-like model with a calculated band mass of 0.13 free-electron masses binds it by under 0.01 eV. No positive state was found to be stable in the gap.", "Counting from the valence-band top, the study from r²SCAN+rVV10's energies, in HSE06's gap of 0.4 eV, has (0/−1) shallow, under 0.01 eV from the valence-band top by a hydrogen-like model; (−1/−2) shallow, under 0.01 eV from the valence-band top by a hydrogen-like model.", "At a charge of −2, it has 3 Sb at 2.13 Å, where Te had 3 Sb at 3.00 Å, and lies 0.8 Å off the site.", "The defect's own relaxation in DD-RSH-CAM gained 0.02 eV at 0, 0.02 eV at −1 and 0.01 eV at −2.", "These further numbers aren't settled. Another state at a charge of −1 isn't counted, since some of the charge is in a band. If it is counted, then by DD-RSH-CAM's own states, at 0, −1 and −2, (−1/−2) lies 0.24 eV inside the valence band. The energy of so spread a hole depends on the cell. At its one k-point, the perfect crystal's highest filled level lies 0.30 eV below the valence-band top, and the hole gains up to 0.05 eV by exchange with itself.", "A shallow level's depth isn't the hybrid's own, since the model takes the mass and permittivity that the study in r²SCAN used."]}, "run_times": ["HSE06 single point, with a search for lower states, in our DFT code (50 atoms): 703 s on 8 vCPUs (Intel Xeon).", "HSE06 relaxation, with a search for lower states, in our DFT code, 5 runs (50 atoms): 632 to 3,249 s each on 8 vCPUs (Intel Xeon).", "HSE06 band edges of the host in our DFT code, 2 runs (5 atoms): 10 to 24 s each on 16 vCPUs (AMD EPYC, Intel Xeon).", "HSE06 relaxation of the host's own cell in our DFT code (5 atoms): 22 s on 8 vCPUs (Intel Xeon).", "DD-RSH-CAM single point, with a search for lower states, in our DFT code (50 atoms): 834 s on 8 vCPUs (Intel Xeon).", "DD-RSH-CAM relaxation, with a search for lower states, in our DFT code, 5 runs (50 atoms): 584 to 2,451 s each on 8 vCPUs (Intel Xeon).", "DD-RSH-CAM band edges of the host in our DFT code, 2 runs (5 atoms): 15 to 34 s each on 16 vCPUs (AMD EPYC, Intel Xeon).", "DD-RSH-CAM relaxation of the host's own cell in our DFT code (5 atoms): 43 s on 8 vCPUs (Intel Xeon).", "HSE06 single point of a reference in our DFT code, 2 runs (3 to 4 atoms): 16 to 32 s each on 8 vCPUs (AMD EPYC).", "r²SCAN+rVV10 single point, with a search for lower states, in our DFT code, 2 runs (50 atoms): 55 to 59 s each on 8 vCPUs (AMD EPYC).", "r²SCAN+rVV10 single point of a reference in our DFT code, 2 runs (3 to 4 atoms): 4 to 12 s each on 8 vCPUs (AMD EPYC)."]}